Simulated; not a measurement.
{"formula": "Gd3OsO7", "space_group": "Amm2", "property": "dielectric response", "method": {"name": "r²SCAN finite displacements for the vibrations and the Born charges, by forces and Berry phases, and HSE06 perturbation theory for the electronic permittivity, at 0 K, in its magnetic order and averaged over that order's domains", "program": "dft", "known_error": "In our tests of this method on magnetic insulators in which HSE06 gave a value, most of them with a U, the electronic permittivity was typically 5% from the measured one (12 crystals, whose mean errors reached 10%), and the static one typically 7% (15, many measured at room temperature, whose mean errors reached 21%), but no tested crystal had a moment on a 4d or 5d metal."}, "notes": ["Perturbation theory here doesn't take r²SCAN with spin, so the electronic permittivity is HSE06's, on the same structure.", "The indices and the reflectance, at normal incidence, hold well below the gap and above the vibrations, and the polarisability is by Clausius and Mossotti's relation. A single permittivity is a mean over directions, and the single index and the reflectance follow from the mean electronic permittivity. The principal indices are listed lowest first, and the birefringence is their spread.", "Tensors have x along a and y in the plane of a and b, and a Born tensor is that of the atom at its site's listed position, with a row for each direction of the field. An element's sites are numbered in the structure's order.", "The listed frequencies are harmonic, at Γ and transverse, with each degenerate set given once. Stability away from Γ wasn't calculated.", "The static permittivity is for a cell that keeps its shape, so it leaves out any part from a piezoelectric strain.", "The values leave out spin–orbit coupling.", "The remaining notes are on the crystal's structure and ground state.", "With spin–orbit coupling a gap in r²SCAN is usually too narrow, so it needn't be nearer the real one than the gap without.", "The magnetic orders were compared without spin–orbit coupling, which is strong on Os, and can change which is lowest.", "r²SCAN can choose the wrong magnetic order, or give one to a crystal that really has none."], "caution": "Some of these results are doubtful; see the notes after them.", "values": {"static_permittivity": 28.0, "electronic_permittivity": 4.88, "ionic_permittivity": 23.1, "refractive_index": 2.21, "principal_refractive_indices": [2.172, 2.183, 2.273], "birefringence": 0.1, "reflectance_below_the_gap": 0.142, "electronic_polarisability_Å3_per_formula_unit": 19.7, "static_permittivity_tensor": [[19.4, 0, 0], [0, 20.6, 0], [0, 0, 44.0]], "electronic_permittivity_tensor": [[5.16, 0, 0], [0, 4.76, 0], [0, 0, 4.72]], "born_charges_e": [{"site": "Gd1", "mean": 4.06, "tensor": [[4.48, 0, -0.26], [0, 3.49, 0], [0.02, 0, 4.19]]}, {"site": "Gd2", "mean": 4.21, "tensor": [[3.9, 0, 0], [0, 4.79, 0.15], [0, -0.27, 3.95]]}, {"site": "Gd3", "mean": 4.31, "tensor": [[3.98, 0, 0], [0, 4.92, -0.08], [0, 0.34, 4.01]]}, {"site": "Os", "mean": 6.29, "tensor": [[6.8, 0, 1.18], [0, 5.66, 0], [-0.02, 0, 6.42]]}, {"site": "O1", "mean": -2.8, "tensor": [[-5.52, 0, 0], [0, -1.5, 0], [0, 0, -1.39]]}, {"site": "O2", "mean": -2.87, "tensor": [[-5.62, 0, 0], [0, -1.55, 0], [0, 0, -1.45]]}, {"site": "O3", "mean": -2.79, "tensor": [[-2.48, 0, 0], [0, -2.8, -0.18], [0, -0.02, -3.08]]}, {"site": "O4", "mean": -2.81, "tensor": [[-2.56, 0, 0], [0, -2.84, 0.05], [0, -0.31, -3.01]]}, {"site": "O5", "mean": -2.61, "tensor": [[-2.09, 0.36, 0.21], [0.18, -2.88, -1.1], [0.14, -1.09, -2.86]]}, {"site": "O6", "mean": -2.61, "tensor": [[-2.18, -0.44, 0.26], [-0.22, -2.97, 1.38], [0.14, 1.34, -2.67]]}], "infrared_active_frequencies_cm-1": [49, 51, 83, 90, 104, 119, 120, 125, 128, 128, 133, 135, 170, 172, 179, 181, 201, 226, 227, 240, 264, 285, 290, 305, 306, 328, 335, 343, 357, 359, 366, 368, 374, 381, 409, 427, 428, 455, 459, 478, 483, 495, 519, 534, 576, 577, 663, 669, 670, 724, 842], "permittivity_that_each_adds": [0.16, 6.6, 0.06, 0.07, 0.07, 2.58, 0.0, 0.0, 0.25, 0.01, 1.25, 0.42, 1.59, 0.0, 0.04, 0.0, 0.0, 0.0, 0.06, 0.01, 2.83, 2.04, 0.31, 0.04, 0.04, 0.0, 0.01, 0.95, 0.51, 0.49, 0.1, 0.46, 0.21, 0.0, 0.01, 0.12, 0.36, 0.0, 0.0, 0.01, 0.33, 0.04, 0.21, 0.02, 0.24, 0.25, 0.05, 0.01, 0.27, 0.0, 0.0], "other_optical_frequencies_cm-1": [82, 85, 133, 156, 170, 233, 320, 335, 355, 373, 515, 615], "highest_polar_longitudinal_frequency_cm-1": 842}, "structure": {"cell": {"a": 7.419, "b": 10.627, "c": 7.418}, "sites": [["Gd", "4c", 0.2484, 0, 0], ["Gd", "4d", 0, 0.2243, 0.3165], ["Gd", "4e", 0.5, 0.2307, 0.7282], ["Os", "4c", 0.251, 0, 0.525], ["O", "2a", 0, 0, 0.4508], ["O", "2b", 0.5, 0, 0.6043], ["O", "4d", 0, 0.1337, 0.0443], ["O", "4e", 0.5, 0.132, 0.9978], ["O", "8f", 0.2148, 0.126, 0.718], ["O", "8f", 0.2869, 0.1283, 0.3416]], "relaxed_in": "r²SCAN", "starting_structure": "a calculated one from the Materials Project"}, "ground_state": {"method": "r²SCAN", "program": "dft", "energy_above_hull_meV_per_atom": 0, "magnetic_order": "ferrimagnetic", "kind_of_order_is_decided_in_this_method": false}, "notes_on_the_results": {"notes": ["Of the 23.1 that the ions add to the mean permittivity, 6.60 comes from the vibration at 51 cm⁻¹ (kinetic energy 84% Gd), 2.83 from that at 264 cm⁻¹ (85% O) and 2.58 from that at 119 cm⁻¹ (87% Gd and 13% O). The lowest vibration that adds 0.1 or more is at 49 cm⁻¹ (96% Gd), and adds 0.16. The polar vibrations' mean frequency, weighted by what each adds and taken over inverse squares, is 87 cm⁻¹.", "The lowest optical vibration's kinetic energy is 96% Gd, and the highest one's 100% O.", "Where the gap without exact exchange is narrow or closed, as it is here, HSE06's electronic permittivity can be far off.", "For comparison, the crystal was relaxed again and calculated wholly in PBEsol, with a U of 2.5 eV on Os. Its volume there is 1.8% smaller. Its gap on the k-mesh is then 1.09 eV. That gives a mean electronic permittivity of 6.29 and a static one of 28.2, with the lowest vibration at 53 cm⁻¹. That relaxation, and any run in PBEsol with phonons or Berry phases, count in this record's times, but not in its values.", "The remaining notes are on the crystal's structure and ground state.", "The crystal's relaxation began in space group Cmcm with 22 atoms in the primitive cell, and didn't keep that symmetry.", "The magnetic order is undecided, since the lowest states are too close to rank with confidence.", "Without a U, the gap in r²SCAN of a compound with moments on an open d shell can be several times too narrow."]}, "run_times": {"this_property": ["r²SCAN finite-difference Γ-point phonons with their ground state (22 atoms, 90 k-points, spin-polarised): 2.2 h on 16 vCPUs (Intel Xeon).", "r²SCAN single point with Berry-phase polarisation, 133 runs (22 atoms, 180 k-points, spin-polarised): 49 s to 3.6 min each on 16 vCPUs, summing to 4.5 h.", "HSE06 single point (22 atoms, 36 k-points, spin-polarised): 2.9 min on 16 vCPUs (Intel Xeon).", "HSE06 DFPT permittivity and Born charges with their ground state (22 atoms, 36 k-points, further k-points of its own for the field's response, spin-polarised): 20 min on 32 vCPUs (AMD EPYC).", "PBEsol+U single point (22 atoms, 36 k-points, spin-polarised): 35 s on 4 vCPUs (AMD EPYC).", "PBEsol+U single point (22 atoms, 144 k-points, spin-polarised): 41 s on 16 vCPUs (AMD EPYC).", "PBEsol+U relaxation (22 atoms, 36 k-points, spin-polarised, 8 steps): 42 s on 16 vCPUs (AMD EPYC).", "PBEsol+U single point with band energies, 2 runs (22 atoms, 144 k-points, spin-polarised): 62 s (bands at 67 k-points) and 1.8 min (bands at 162 k-points) on 16 vCPUs (AMD EPYC).", "PBEsol+U DFPT Γ-point phonons, permittivity and Born charges with their ground state (22 atoms, 90 k-points, further k-points of its own for the field's response, spin-polarised): 38 min on 16 vCPUs (Intel Xeon).", "Together these used 129 vCPU-hours."]}}